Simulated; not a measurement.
{"formula": "AgBSe2", "space_group": "I-42d", "property": "Raman spectrum", "method": {"name": "harmonic modes at Γ, from force constants, Born charges and Raman tensors by perturbation theory in r²SCAN, with Placzek's formula for a powder's areas at 532 nm and 300 K, off resonance", "program": "The DFT code, with our own scripts for the modes, their symmetries and their areas", "known_error": "In our tests on 40 insulators, half of 110 measured Raman lines were met within 1.4%, and nine in ten within 7%; the line of largest area was the one that is measured strongest in 8 of 10 crystals (whose spectra we took from memory), and no efficiency was set against a measured one."}, "notes": ["Strongest means of largest area. Widths aren't calculated, and a narrow line may stand taller.", "Only a few kinds of bond are examined in naming a mode's motion, so it may also stretch others.", "The remaining notes are on the crystal's structure and ground state.", "r²SCAN puts Cu's and Ag's filled d levels too high, so such a compound's gap is typically 0.6 to 1.1 eV too narrow, and can close."], "caution": "Some of these results are doubtful; see the notes after them.", "structure": {"cell": {"a": 5.79, "c": 9.119}, "sites": [["Ag", "4a", 0, 0, 0], ["B", "4b", 0, 0, 0.5], ["Se", "8d", 0.3302, 0.25, 0.125]], "relaxed_in": "r²SCAN", "starting_structure": "a calculated one from the Alexandria database"}, "values": {"lines_allowed_by_symmetry": 13, "strongest_line_cm-1": 201, "strongest_line_percent_of_area": 18, "strongest_line_efficiency_1e-9_per_cm_per_sr": 400, "total_efficiency_1e-9_per_cm_per_sr": 2200, "lines": [{"frequency_cm-1": 27, "symmetry": "E", "area_percent_of_strongest": null, "kinetic_energy_and_motion": "Ag 66%, Se 33%"}, {"frequency_cm-1": 59, "symmetry": "B1", "area_percent_of_strongest": 26, "kinetic_energy_and_motion": "Ag 97%"}, {"frequency_cm-1": 80, "symmetry": "B2", "area_percent_of_strongest": 82, "kinetic_energy_and_motion": "Ag 57%, Se 37%"}, {"frequency_cm-1": 112, "symmetry": "E", "area_percent_of_strongest": 22, "kinetic_energy_and_motion": "Ag 58%, Se 38%"}, {"frequency_cm-1": 160, "symmetry": "E", "area_percent_of_strongest": 4, "kinetic_energy_and_motion": "Se 68%, Ag 31%"}, {"frequency_cm-1": 193, "symmetry": "B2", "area_percent_of_strongest": 10, "kinetic_energy_and_motion": "Se 92%"}, {"frequency_cm-1": 201, "symmetry": "A1", "area_percent_of_strongest": 100, "kinetic_energy_and_motion": "Se 100%"}, {"frequency_cm-1": 209, "symmetry": "E", "area_percent_of_strongest": 91, "kinetic_energy_and_motion": "Se 90%"}, {"frequency_cm-1": 227, "symmetry": "B1", "area_percent_of_strongest": 24, "kinetic_energy_and_motion": "Se 96%"}, {"frequency_cm-1": 444, "symmetry": "B2", "area_percent_of_strongest": 51, "kinetic_energy_and_motion": "B 86%; stretches B–Se"}, {"frequency_cm-1": 491, "symmetry": "E", "area_percent_of_strongest": 59, "kinetic_energy_and_motion": "B 93%; stretches B–Se"}, {"frequency_cm-1": 539, "symmetry": "B1", "area_percent_of_strongest": 29, "kinetic_energy_and_motion": "B 99%; stretches B–Se"}, {"frequency_cm-1": 578, "symmetry": "E", "area_percent_of_strongest": 51, "kinetic_energy_and_motion": "B 94%; stretches B–Se"}], "optical_modes_by_where_symmetry_allows_them": {"Raman": "A1 + 3B1", "Raman and infrared": "3B2 + 6E", "neither Raman nor infrared": "2A2"}, "mean_electronic_permittivity": 8.06}, "ground_state": {"method": "r²SCAN", "program": "dft", "energy_above_hull_meV_per_atom": 54, "magnetic_order": "none"}, "notes_on_the_results": {"notes": ["Its lines under 50 cm⁻¹ aren't counted among the strongest, in the shares or in the efficiencies. They lie close to the laser's own line, and their areas go nearly as the inverse square of an unsure frequency. As calculated, and in percent of the strongest line above 50 cm⁻¹, the area is 499 at 27 cm⁻¹.", "The line at 209 cm⁻¹ is 91% as strong as the strongest, so a small error could make them change places.", "In the vibration at 201 cm⁻¹, with the largest move of an atom taken as 0.1 Å, the first-order changes of length include +0.05 Å for B–Se (2.09 Å long) and −0.07 Å for Ag–Se (2.66 Å long).", "With a least direct gap of only 2.14 eV in r²SCAN, the Raman strengths are rough, and in our test a gap of 1.2 eV gave ZnO the wrong strongest line. They grow fast as a gap narrows, so any error in the gap shows in them, and a laser of 2.33 eV that is near the real gap, or above it, gives other strengths, by resonance.", "Polar modes are given at their transverse frequencies, with only the Raman area that is scattered within about 15 cm⁻¹ of those. Their longitudinal and oblique waves scatter at other frequencies, up to 596 cm⁻¹, and are left out of the lines, the total and the shares.", "A separate calculation of its harmonic spectrum, by frozen waves, found no imaginary mode at its own wavevectors."]}, "run_times": {"this_property": ["r²SCAN DFPT Γ-point phonons, permittivity and Born charges with their ground state (8 atoms, 5×5×5 k-mesh, further k-points of its own for the field's response): 32 s on 16 vCPUs (AMD EPYC).", "r²SCAN DFPT Raman tensors and χ⁽²⁾ with their ground state (8 atoms, 4×4×4 k-mesh, 6×6×6 k-mesh for the density and further k-points of its own for the field's response): 83 s on 16 vCPUs (AMD EPYC).", "Together these used 31 vCPU-minutes."]}}